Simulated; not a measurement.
{"material": "amorphous Al₃₈Nb₃₀Mg₁₈Hf₁₄ oxide", "nominal_atomic_percent": {"Al": 13.67, "Hf": 5.04, "Mg": 6.47, "Nb": 10.79, "O": 64.03}, "how_its_cells_were_made": "The learned potential PET-MAD-S 1.6 cooled 6 melts of about 98 atoms (starting temperature 3500 to 4000 K) at 77 to 88 K/ps, with its pressure corrected to DFT's, to 45% of their starting temperature, and then to 300 K in a few ps. VASP, in r²SCAN+rVV10 without spin, then relaxed each glass's atoms and volume at 0 K. Springs kept the hot anions from pairing. So fast a quench leaves more disorder than a real glass has, and the composition may really crystallise or unmix.", "cell": "Number 6 of 6. One cell's values scatter about the glass's.", "atoms_in_the_cell": {"Al": 13, "Hf": 5, "Mg": 6, "Nb": 11, "O": 63}, "structure": {"method": "A learned potential's quench, last relaxed in r²SCAN+rVV10 by our DFT code.", "cubic_cell_side_angstrom": 10.72, "positions_angstrom": {"Al": [[1.6, 5.4, 7.37], [4.22, 9.09, 8.66], [8.67, 1.61, 0.51], [8.77, 4.63, 0.88], [8.81, 2.29, 8.23], [3.97, 4.31, 8.45], [6.06, 9.78, 0.17], [5.57, 5.26, 0.49], [0.97, 9.97, 5.08], [7.66, 7.09, 6.44], [9.54, 7.6, 4.13], [6.65, 0.51, 2.92], [3.67, 8.78, 4.39]], "Hf": [[6.87, 5.1, 8.5], [8.92, 10.38, 5.95], [6.37, 7.69, 2.88], [4.5, 5.73, 5.41], [6.63, 2.78, 6.29]], "Mg": [[1.54, 2.67, 8.74], [8.64, 9.51, 1.64], [1.58, 5.19, 0.1], [0.26, 2.81, 2.42], [3.57, 0.8, 6.91], [9.63, 4.71, 5.13]], "Nb": [[6.74, 4.07, 3.47], [0.59, 2.52, 5.98], [5.84, 9.96, 5.93], [10.57, 7.34, 1.11], [8.8, 8.4, 9.19], [3.34, 3.9, 2.44], [0.82, 0.03, 0.45], [3.68, 7.5, 0.9], [3.06, 0.73, 2.7], [1.22, 8.53, 8.15], [3.73, 1.22, 10.31]], "O": [[0.81, 6.94, 7.27], [5.56, 3.71, 7.7], [8.07, 0.62, 1.82], [5.67, 6.91, 1.13], [8.17, 1.27, 6.91], [6.4, 9.53, 1.86], [8.01, 5.06, 2.43], [7.96, 3.69, 4.94], [10.55, 7.76, 9.55], [1.65, 4.03, 1.67], [5.52, 8.72, 4.4], [5.29, 4.22, 1.92], [1.64, 1.54, 10.25], [1.92, 4.63, 8.97], [10.67, 0.71, 5.4], [3.95, 9.98, 5.75], [7.6, 8.81, 6.12], [6.0, 6.03, 3.95], [8.24, 8.21, 3.16], [8.92, 6.51, 5.36], [9.83, 0.38, 10.63], [8.79, 7.84, 0.49], [3.61, 0.02, 8.71], [1.77, 7.24, 0.61], [10.71, 3.19, 4.32], [7.31, 4.95, 10.55], [0.0, 9.22, 1.56], [3.32, 5.07, 6.97], [4.81, 0.37, 3.19], [1.36, 9.64, 9.75], [10.25, 5.52, 0.42], [3.65, 2.71, 9.15], [2.96, 7.92, 8.45], [5.49, 1.1, 6.43], [2.27, 9.93, 3.9], [1.05, 1.01, 2.17], [2.27, 2.21, 6.66], [3.41, 7.31, 5.25], [8.06, 6.91, 8.23], [1.51, 9.74, 6.73], [3.68, 2.16, 1.32], [7.44, 9.49, 9.88], [10.55, 6.81, 2.91], [3.81, 8.11, 2.59], [3.58, 5.58, 0.82], [10.53, 2.28, 7.79], [10.23, 9.03, 4.87], [6.22, 6.11, 6.71], [2.84, 2.39, 3.63], [0.46, 4.43, 6.44], [4.68, 8.72, 10.36], [5.62, 9.16, 7.62], [8.11, 3.82, 7.59], [2.98, 10.48, 0.97], [5.03, 5.31, 9.49], [3.31, 5.03, 3.86], [6.65, 2.31, 3.02], [9.57, 9.46, 7.8], [5.4, 3.74, 4.98], [7.32, 0.09, 4.63], [9.44, 3.03, 1.21], [8.06, 2.18, 9.74], [5.47, 0.68, 10.63]]}}, "density": {"method": "The volume that VASP's r²SCAN+rVV10 gave after the learned potential's quench.", "known_error": "It was 4% from the measured density (root mean square) in 45 oxide glasses and dense films.", "g_per_cm3": 4.61}, "thermal_conductivity": {"method": "Calculated by the harmonic theory of Allen and Feldman, in r²SCAN+rVV10 without spin, by our plane-wave PAW DFT code. That relaxed the cell's atoms again at its volume, to 0.003 eV/Å, and found its force constants by perturbation theory, at 500 eV and Γ. They were interpolated to 4×4×4 wavevectors, with the long-ranged forces of the Born charges. A mode's diffusivity sums its couplings to the others by the heat flux, and we gave that sum's delta function a Gaussian's standard deviation of 1.3 meV, which is four spacings of the lower half of the modes. The modes have Bose–Einstein statistics, and the structure is frozen at every temperature. Anharmonicity, the long free paths of sound waves, any electrons' heat and a film's interfaces are left out.", "known_error": "It usually reads low, and it failed its check on films. For about 55 bulk oxide glasses at room temperature, it gave a median 0.8 of the measured value, and 0.65 to 1.1 for eight in ten. About a quarter of those were measured as diffusivities, which we multiplied by our own heat capacities. For 19 oxide and nitride films the median was 0.8 too, but that range was 0.5 to 1.6, and it predicted the changes between one laboratory's films no better than assuming none. In–Zn and In–Ga–Zn oxides read 0.45 to 0.75, and no oxide of Hf or Zr could be checked. Other temperatures are nearly unchecked, and the cold values can be much lower still, as Si₃N₄'s was at 100 K.", "at_300_k_w_per_m_k": 0.904, "along_x_y_and_z_at_300_k_w_per_m_k": [0.906, 0.933, 0.873], "by_temperature_w_per_m_k": {"100 K": 0.409, "150 K": 0.592, "200 K": 0.728, "250 K": 0.829, "300 K": 0.904, "400 K": 1.0, "500 K": 1.06, "600 K": 1.09}}, "dielectric_response": {"method": "Perturbation theory in r²SCAN+rVV10 by our DFT code, on a shifted 2×2×2 mesh, with the ions' part from the harmonic modes at Γ. One soft mode can dominate that part in a cell.", "known_error": "These weren't themselves checked against measurements. In 356 oxide cells both constants were a median 2% above those of a method in VASP, whose static constant erred by about 25% against measured oxides. That one was 1.6 to 1.8 times too high for five of nine films with much La or Zr, and only 0.4 to 0.6 of the four highest measured constants, those of Nb₂O₅, SrTa₂O₆, LaLuO₃ and a bismuth borate.", "electronic_dielectric_constant": 3.63, "static_dielectric_constant": 13.7, "mean_born_charges_e": {"Al": 3.07, "Hf": 4.81, "Mg": 2.13, "Nb": 5.38, "O": -2.16}}, "run_times": ["r²SCAN+rVV10 relaxation, perturbation theory with a field and Allen–Feldman sums in our DFT code (98 atoms): 514 s on 16 vCPUs (AMD EPYC)."]}